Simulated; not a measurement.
{"formula": "AlAs3O9", "space_group": "Cc", "property": "electric field gradients and quadrupole couplings", "method": {"name": "r²SCAN", "program": "dft", "known_error": "In our tests on 74 crystals, 83 quadrupole couplings of various elements lay typically 10% from the measured ones, and within 25% four times in five, though small ones can be far off."}, "notes": ["The gradients are for atoms at rest. Vzz is the tensor's principal value of largest size. A coupling is the size of eQVzz/h, for the isotope's tabulated quadrupole moment Q (Stone, IAEA, INDC(NDS)-0833, 2021). A site's number counts its element's sites in the structure's order.", "The remaining notes are on the crystal's structure and ground state.", "The gap in r²SCAN is typically 20 to 30% too narrow, by our tests."], "caution": "Some of these results are doubtful; see the notes after them.", "structure": {"cell": {"a": 13.337, "b": 6.591, "c": 9.596, "beta": 126.55}, "sites": [["Al", "4a", 0, 0.233, 0], ["As", "4a", 0.1271, 0.1036, 0.8158], ["As", "4a", 0.2391, 0.468, 0.7317], ["As", "4a", 0.3711, 0.0826, 0.681], ["O", "4a", 0.0114, 0.106, 0.8326], ["O", "4a", 0.1123, 0.038, 0.1647], ["O", "4a", 0.145, 0.3515, 0.7758], ["O", "4a", 0.1455, 0.3772, 0.0721], ["O", "4a", 0.2688, 0.2813, 0.6321], ["O", "4a", 0.2768, 0.077, 0.0062], ["O", "4a", 0.3613, 0.4411, 0.4152], ["O", "4a", 0.4064, 0.0384, 0.3544], ["O", "4a", 0.4823, 0.1678, 0.6705]], "relaxed_in": "r²SCAN", "starting_structure": "a calculated one from the Alexandria database"}, "values": {"sites": {"Al": {"Vzz_1e21_V_per_m2": 0.32, "asymmetry": 0.83, "isotope": "27Al", "quadrupole_coupling_size_MHz": 1.12, "highest_NQR_line_MHz": 0.305}, "As1": {"Vzz_1e21_V_per_m2": -14.3, "asymmetry": 0.6, "Vzz_axis": "at 28° to its shortest bond (to O)", "isotope": "75As", "quadrupole_coupling_size_MHz": 107, "highest_NQR_line_MHz": 56.8}, "As2": {"Vzz_1e21_V_per_m2": -14.4, "asymmetry": 0.9, "Vzz_axis": "at 30° to its shortest bond (to O)", "isotope": "75As", "quadrupole_coupling_size_MHz": 108, "highest_NQR_line_MHz": 61.1}, "As3": {"Vzz_1e21_V_per_m2": -15.5, "asymmetry": 0.54, "Vzz_axis": "at 28° to its shortest bond (to O)", "isotope": "75As", "quadrupole_coupling_size_MHz": 117, "highest_NQR_line_MHz": 61.2}, "O1": {"Vzz_1e21_V_per_m2": 15.1, "asymmetry": 0.09, "isotope": "17O", "quadrupole_coupling_size_MHz": 9.36, "highest_NQR_line_MHz": 2.8}, "O2": {"Vzz_1e21_V_per_m2": 15.0, "asymmetry": 0.11, "isotope": "17O", "quadrupole_coupling_size_MHz": 9.29, "highest_NQR_line_MHz": 2.78}, "O3": {"Vzz_1e21_V_per_m2": 15.9, "asymmetry": 0.55, "isotope": "17O", "quadrupole_coupling_size_MHz": 9.82, "highest_NQR_line_MHz": 2.8}, "O4": {"Vzz_1e21_V_per_m2": 15.0, "asymmetry": 0.31, "isotope": "17O", "quadrupole_coupling_size_MHz": 9.31, "highest_NQR_line_MHz": 2.74}, "O5": {"Vzz_1e21_V_per_m2": 16.6, "asymmetry": 0.46, "isotope": "17O", "quadrupole_coupling_size_MHz": 10.3, "highest_NQR_line_MHz": 2.96}, "O6": {"Vzz_1e21_V_per_m2": 16.9, "asymmetry": 0.51, "isotope": "17O", "quadrupole_coupling_size_MHz": 10.5, "highest_NQR_line_MHz": 3.0}, "O7": {"Vzz_1e21_V_per_m2": 15.4, "asymmetry": 0.1, "isotope": "17O", "quadrupole_coupling_size_MHz": 9.5, "highest_NQR_line_MHz": 2.84}, "O8": {"Vzz_1e21_V_per_m2": 15.9, "asymmetry": 0.2, "isotope": "17O", "quadrupole_coupling_size_MHz": 9.84, "highest_NQR_line_MHz": 2.93}, "O9": {"Vzz_1e21_V_per_m2": 15.6, "asymmetry": 0.18, "isotope": "17O", "quadrupole_coupling_size_MHz": 9.65, "highest_NQR_line_MHz": 2.88}}}, "ground_state": {"method": "r²SCAN", "program": "dft", "energy_above_hull_meV_per_atom": 29, "magnetic_order": "none"}, "notes_on_the_results": {"notes": ["By Löwdin's projections, As1's p orbital along the axis of Vzz holds 0.64 electrons, and the two across it 0.64 each on average; As2's p orbital along the axis of Vzz holds 0.64 electrons, and the two across it 0.64 each on average; As3's p orbital along the axis of Vzz holds 0.65 electrons, and the two across it 0.64 each on average. These counts move charge from anions to cations, so they compare only between sites with like neighbours, and to about 0.03 electron. In our tests an imbalance of under 0.2 electron followed the gradient poorly.", "Where the asymmetry is near 1, Vzz's sign and axis say little."]}, "run_times": {"this_property": ["r²SCAN single point with electric field gradients (26 atoms, 120 k-points): 14 s on 16 vCPUs (AMD EPYC).", "r²SCAN single point (26 atoms, 120 k-points): 23 s on 16 vCPUs (AMD EPYC).", "Together these used 9.9 vCPU-minutes."]}}